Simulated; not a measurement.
{"formula": "MgZnIn2F6", "space_group": "Fm-3m", "property": "band gap", "method": {"name": "HSE06, without phonons or spin–orbit coupling, but for the values that name the coupling", "program": "dft", "known_error": "In our tests on 31 oxides and halides of Zn, Cd, Ga, In, Ge, Sn or Sb, HSE06's gap was nearly always narrower than the measured one, by 0.55 eV on average."}, "structure": {"cell": {"a": 8.188}, "sites": [["Mg", "4a", 0, 0, 0], ["Zn", "4b", 0.5, 0.5, 0.5], ["In", "8c", 0.25, 0.25, 0.25], ["F", "24e", 0.2475, 0, 0]], "relaxed_in": "r²SCAN", "starting_structure": "a calculated one from the Alexandria database"}, "values": {"band_gap_eV": 3.61, "gap_type": "direct", "valence_top_at": "X", "conduction_bottom_at": "X", "least_direct_gap_eV": 3.61, "band_gap_with_spin_orbit_eV": 3.59}, "ground_state": {"method": "r²SCAN", "program": "dft", "energy_above_hull_meV_per_atom": 83, "band_gap_eV": 3.03, "magnetic_order": "none"}, "notes_on_the_results": {"notes": ["The gap with spin–orbit coupling is HSE06's, less the 0.02 eV that the coupling takes from the gap in r²SCAN on this structure."]}, "run_times": {"this_property": ["HSE06 single point (10 atoms, 4×4×4 k-mesh): 7 s on 16 vCPUs (AMD EPYC).", "r²SCAN+SOC single point with band energies (10 atoms, 4×4×4 k-mesh, with a search for the band edges over many further k-points): 6 s on 16 vCPUs (AMD EPYC).", "Together these used 3.5 vCPU-minutes.", "Of these, the runs added for a study of the band edges with spin–orbit coupling (methods run: r²SCAN+SOC) used 96 vCPU-seconds.", "A calculation may also rest on runs that weren't added for it."]}}